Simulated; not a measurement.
{"formula": "Na4PtO4", "space_group": "C2/m", "property": "Bader charges", "method": {"name": "r²SCAN, with Bader's analysis of the density", "program": "our DFT code", "known_error": "In our tests on over 100 crystals, our DFT code's and VASP's mean charges of an element differed by 0.01 e in the median, and by about 0.3 e at most, in perchlorates, where our DFT code's match a calculation with all the electrons."}, "notes": ["Sites are numbered by element in the order of the structure's list, and are given only where an element's atoms differ by 0.05 e or more.", "A Bader charge is not an oxidation state: in a salt it's usually smaller, and in an alloy it also counts how the atoms share the space.", "Our own script averages the atoms' charges, and gives any maximum of the density on a bond between two like atoms of a non-metal or metalloid to those atoms.", "Electrons between the atoms, as in an electride, count as an atom's unless the density has a maximum there.", "The values leave out spin–orbit coupling.", "The remaining notes are on the crystal's structure and ground state.", "The ground state's two gaps alone don't show whether spin–orbit coupling has inverted the bands.", "Without a U, r²SCAN can turn an insulating oxide or halide with moments into a metal.", "The magnetic orders were compared without spin–orbit coupling, which is strong on Pt, and can change which is lowest.", "r²SCAN can give a metal moments that are too large, or that the real one lacks, and can choose the wrong order."], "caution": "The crystal's structure or ground state is in some doubt; see the notes after the results.", "values": {"mean_charges_e": {"Na": 0.86, "Pt": 1.12, "O": -1.14}, "charges_of_unlike_sites_e": {"O1": -1.21, "O2": -1.08}, "mean_basin_volumes_Å3": {"Na": 8.4, "Pt": 22.5, "O": 15.9}}, "structure": {"cell": {"a": 10.142, "b": 4.653, "c": 7.078, "beta": 134.2}, "sites": [["Na", "4i", 0.1899, 0, 0.6006], ["Na", "4i", 0.3982, 0, 0.1979], ["Pt", "2a", 0, 0, 0], ["O", "4i", 0.0855, 0, 0.8195], ["O", "4i", 0.2476, 0, 0.3319]], "relaxed_in": "r²SCAN", "starting_structure": "a calculated one from the Open Quantum Materials Database"}, "ground_state": {"method": "r²SCAN", "program": "our DFT code", "energy_above_hull_meV_per_atom": 28, "magnetic_order": "ferromagnetic", "kind_of_order_is_decided_in_this_method": false}, "notes_on_the_results": {"notes": ["The remaining notes are on the crystal's structure and ground state.", "The magnetic order is undecided, since the lowest states are too close to rank with confidence."]}, "run_times": {"this_property": ["Our DFT code, r²SCAN single point with Bader charges (36 atoms, 192 k-points, spin-polarised): 4.7 min on 16 vCPUs (Intel Xeon)."]}}